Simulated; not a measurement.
{"formula": "MgAl2Se4", "space_group": "I-42m", "property": "band gap", "method": {"name": "HSE06, without phonons or spin–orbit coupling, but for the values that name the coupling", "program": "dft", "known_error": "In our tests on 150 semiconductors to which it gave 1 to 4 eV, HSE06 missed the measured gap by 0.3 eV on average, and was up to about 1 eV too narrow in ionic ones."}, "notes": ["HSE06's band edges were sought on its k-mesh, at points where the ground state's bands lie at or near their edges, and where its own levels pointed to a narrower gap. So a place that symmetry doesn't fix is usually taken from those bands, and is only rough.", "Coordinates of k are in the reciprocal axes of the conventional cell."], "caution": "The crystal's structure or ground state is in some doubt; see the notes after the results.", "values": {"band_gap_eV": 3.12, "gap_type": "indirect", "valence_top_at": "near k = (0.33, 0.33, 0)", "conduction_bottom_at": "Γ", "least_direct_gap_eV": 3.19, "least_direct_gap_at": "Γ", "band_gap_with_spin_orbit_eV": 3.09}, "structure": {"cell": {"a": 5.442, "c": 11.75}, "sites": [["Mg", "2a", 0, 0, 0], ["Al", "4d", 0, 0.5, 0.25], ["Se", "8i", 0.231, 0.231, 0.3725]], "relaxed_in": "r²SCAN+rVV10", "starting_structure": "a calculated one from the Alexandria database"}, "ground_state": {"method": "r²SCAN+rVV10", "program": "dft", "energy_above_hull_meV_per_atom": 18, "band_gap_eV": 2.7, "magnetic_order": "none"}, "notes_on_the_results": {"notes": ["The gap with spin–orbit coupling is HSE06's, less the 0.03 eV that the coupling takes from the gap in r²SCAN on this structure.", "In r²SCAN the coupling makes the gap direct.", "The remaining notes are on the crystal's structure and ground state.", "The crystal lies 18 meV per atom above another structure of this formula, one built by analogy with a form of ZnAl₂Se₄, in space group I-4."]}, "run_times": {"this_property": ["HSE06 single point with band energies (7 atoms, 75 k-points, bands at 4 k-points): 15 s on 16 vCPUs (AMD EPYC).", "r²SCAN single point, 2 runs (7 atoms): 6 s (75 k-points) and 10 s (245 k-points) on 4 vCPUs (AMD EPYC).", "r²SCAN single point with band energies, 2 runs (7 atoms, 75 k-points): 8 s (bands at 17 k-points) and 10 s (bands at 39 k-points) on 4 vCPUs (AMD EPYC).", "r²SCAN+SOC single point with band energies (7 atoms, 75 k-points, with a search for the band edges over many further k-points): 13 s on 16 vCPUs (AMD EPYC).", "Together these used 9.7 vCPU-minutes.", "Of these, the runs added for a study of the band edges with spin–orbit coupling (methods run: r²SCAN, r²SCAN+SOC) used 5.7 vCPU-minutes.", "A calculation may also rest on runs that weren't added for it."]}}